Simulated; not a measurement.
{"formula": "Ba4LaMn3O12", "space_group": "R-3m", "property": "lattice thermal conductivity", "of": {"temperature_K": 600}, "method": {"name": "the phonons' Boltzmann equation with three-phonon, four-phonon and isotope scattering but none by electrons or spins, and wave-like tunnelling between branches, on forces from r²SCAN+U", "program": "The DFT code, phono3py 4.13 and FourPhonon 1.3, with our own scripts for the force constants", "known_error": "In our tests near 300 K, some in PBEsol, crystals that were too anharmonic for this method or had imaginary modes came out at 0.3 to 4 times the measured value."}, "notes": ["The crystal is taken as perfectly ordered, and any mixing of its elements on one kind of site, as in a solid solution, would usually lower the conductivity, and greatly if their masses differ widely.", "The forces are those of the ferromagnetic state that was calculated, at 0 K. Heat that the spins carry is left out, and so is their scattering of phonons. That scattering would lower the lattice's part, above all where the spins are disordered. In r²SCAN+U the crystal has no gap, or one of under 0.1 eV. Heat that electrons carry, which is most of a good metal's, is left out, and so is their scattering of phonons. In our test, InAs, InSb and black phosphorus, whose calculated gaps are under 0.1 eV, came within 13% of their measured conductivities. Cu, TiC and θ-TaN came within 15% of the lattice's part in published calculations that have that scattering, but W was 4 times as high. Al was about 2 to 3.5 times as high as published even without it. TiN, HfN, TaC and NbC, which were checked for their high values, were 4 to 9 times as high as published lattice parts.", "An element's sites are numbered in the order in which the structure lists them.", "The supercells' electrons are smeared by 0.2 eV, which weakens any anomaly that comes from the Fermi surface.", "Wavevectors q are in the reciprocal axes of the conventional cell.", "The remaining notes are on the crystal's structure and ground state.", "r²SCAN+U can choose the wrong magnetic order, or give one to a crystal that really has none."], "caution": "Some of these results are doubtful; see the notes after them.", "values": {"conductivity_W_per_m_K": null}, "structure": {"cell": {"a": 5.828, "c": 29.748}, "sites": [["Ba", "6c", 0, 0, 0.131], ["Ba", "6c", 0, 0, 0.2737], ["La", "3a", 0, 0, 0], ["Mn", "3b", 0, 0, 0.5], ["Mn", "6c", 0, 0, 0.4137], ["O", "18h", 0.146, 0.854, 0.4598], ["O", "18h", 0.1553, 0.8447, 0.6166]], "relaxed_in": "r²SCAN+U (U = 1.7 eV on Mn)", "starting_structure": "a guess, made by putting other elements into another crystal's structure, and relaxing or resizing it with learned potentials"}, "ground_state": {"method": "r²SCAN+U", "program": "dft", "energy_above_hull_meV_per_atom": 45, "magnetic_order": "ferromagnetic", "kind_of_order_is_decided_in_this_method": false}, "notes_on_the_results": {"notes": ["The conductivity isn't settled, since at 600 K the calculated widths of its phonons are on average 9.7% of their frequencies, and we trust this perturbation theory only up to 8%. Without four-phonon scattering, whose calculated rates are unsure once they are so high, the mean width would be 6.4%. The fitted force constants give no imaginary phonon.", "The solution itself came to 0.86 W/(m K), as a mean over directions. That and the figures below may be far off, and count as no values. In our tests, crystals that were too anharmonic mostly came out at 0.4 to 0.9 times their measured conductivities, but CuI at 4 times. The force constants were fitted to the forces in 70 randomly displaced supercells, without the long-range forces of Born charges, which need a gap.", "By direction, the solution came to 0.80 W/(m K) in the plane of a and b, and 0.98 along c.", "The heat capacity is 2.69 MJ/(m³ K). In displacements as large as classical thermal motion's, the cubic forces are 23% of the harmonic ones. The strongest bonds set that figure, which says little of a loosely held atom. Over all the modes, most of which carry little heat, the phonons' widths are on average 9.7% of their frequencies, and would be 6.4% without four-phonon scattering. Four-phonon collisions make 28% of the scattering of those that carry the heat.", "Half of the heat is carried by phonons below 64 cm⁻¹, and nine tenths below 349, in a spectrum that reaches 742 and whose widest gap runs from 627 to 730. Half is carried by free paths of over 1.2 nm, in modes that hold 2.7% of the heat capacity. Half is carried by phonons that are faster than 2.0 km/s, and half by those that live longer than 0.73 ps. These medians follow whichever modes still carry the heat, so more scattering can raise them.", "By frequency, in steps of 50 cm⁻¹ from zero, the shares of the heat are 32, 27, 14, 5, 6, 2, 3, 2, 3 and 0%, with 5% above 500. By branch, counted from the lowest at each wavevector, the first 6 carry 15, 21, 9, 7, 3 and 2%, and the other 54 together 44%.", "These are the 8 modes with the largest shares of the heat on this mesh of 441 wavevectors, each with its number of equivalent wavevectors, its frequency, speed and lifetime, and their joint share: branch 2 at q = (1/7, 0, 0), ×6, 28 cm⁻¹, 2.8 km/s, 5.0 ps, 4.3%; branch 4 at q = (0, 1/7, 1/3), ×6, 51 cm⁻¹, 4.1 km/s, 1.7 ps, 2.7%; branch 3 at q = (0, 0, 1/3), ×2, 20 cm⁻¹, 5.0 km/s, 8.9 ps, 2.5%; branch 2 at q = (1/7, 0, 1/3), ×6, 30 cm⁻¹, 2.8 km/s, 3.2 ps, 2.4%; branch 2 at q = (0, 1/7, 1/3), ×6, 29 cm⁻¹, 2.8 km/s, 3.2 ps, 2.3%; branch 3 at q = (1/7, 0, 0), ×6, 48 cm⁻¹, 4.2 km/s, 0.83 ps, 1.6%; branch 1 at q = (1/7, 0, 0), ×6, 22 cm⁻¹, 2.9 km/s, 1.6 ps, 1.5%; branch 4 at q = (0, 1/7, 2/3), ×6, 56 cm⁻¹, 3.1 km/s, 2.0 ps, 1.4%. The modes nearest Γ also stand for the longer waves that the mesh misses, so their shares, and those of the lowest frequencies, depend on the mesh. The four-phonon rates are sampled at random, so the lifetime and share of a mode that is scattered mostly that way can be far off.", "It would be 24% higher without four-phonon scattering, the same with one isotope of each element, and the same by relaxation times, which treat every collision as resisting the flow. Tunnelling between modes gives 54% of it, or 0.47 W/(m K), which is left out of the shares of the heat above. Our own correction for the longest sound waves, which phono3py's mesh samples poorly, gives 4% of the conductivity. In grains of 100 nm, whose walls scatter every phonon, it is 0.85 W/(m K), or 99% as much. That includes 0.47 W/(m K) of tunnelling, which was calculated again with the walls' scattering added to the modes' widths. Of the heat in those grains, tunnelling aside, half is carried below 66 cm⁻¹ and nine tenths below 356, and the lowest three branches carry 43%. With tunnelling, the conductivity within such a grain is 0.79 W/(m K) along a, 0.79 along b and 0.97 along c. Tunnelling isn't calculated again for the mean values without four-phonon scattering and with one isotope of each element, but is held at 0.47 W/(m K).", "By the fitted force constants, the lowest optical mode at Γ is 42 cm⁻¹, with 61% of its kinetic energy on O (57% on O2), 27% on Ba (21% on Ba2) and 12% on Mn (12% on Mn2); and the lowest mode of the waves that double the cell, at q = (0, 0, 3/2), is 35 cm⁻¹, moving the atoms mostly perpendicular to c, with 35% of its kinetic energy on Ba (29% on Ba2), 30% on O (26% on O2), 21% on La and 15% on Mn (15% on Mn2). Under 40 cm⁻¹ the fit can be off by tens of cm⁻¹, and can hide a weak instability. A mode can be low because its atoms are heavy, so these shares needn't show which atom is held most loosely.", "At 600 K its phonons are strongly damped. Heat then also shifts their frequencies, which is left out, and can change the value by a third or more.", "A separate calculation of its harmonic spectrum, by frozen waves, found no imaginary mode at its own wavevectors.", "The remaining notes are on the crystal's structure and ground state.", "The magnetic order is undecided, since the lowest states are too close to rank with confidence.", "The ground state's Fermi level lies about 0.2 eV below a gap of about 2.7 eV, with 1 hole between them for every 20 atoms. A functional without exact exchange, or a high symmetry, can spread out a carrier that the real crystal traps.", "The crystal comes out as a metal with its U, which suits insulators: a U favours moments, and an order of charges or orbitals that would open a gap can be missed."]}, "run_times": {"this_property": ["Drawing of randomly displaced supercells: 2 s on 4 vCPUs (AMD EPYC).", "r²SCAN+U single point, 74 runs (spin-polarised): from 63 s (60 atoms, 20 k-points) to 7.8 min (100 atoms, 48 k-points) on 16 vCPUs, summing to 3.2 h.", "phono3py and FourPhonon, phonon Boltzmann transport with three-phonon scattering and randomly sampled four-phonon processes, after a fit of force constants to given forces (20 atoms, 441 three-phonon q-points): 7.4 min on 16 vCPUs (Intel Xeon).", "Together these used 54 vCPU-hours."]}}